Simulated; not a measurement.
{"material": "amorphous Mg₀.₇Al₀.₃O₁.₁₅ on monolayer MoS₂", "family": "amorphous insulators on monolayer channels", "design": {"channel": "MoS2", "host": "Mg", "guest": "Al", "share": 0.3, "nitrogen": 0}, "what": "one periodic stack of amorphous Mg₀.₇Al₀.₃O₁.₁₅ and monolayer MoS₂, with two interfaces", "formula": "Al20Mg46Mo12H8O80S24", "method": "A stack is periodic, with one perfect trigonal prismatic sheet of 12 formula units between the two faces of a film of the insulator. The film was melted and quenched alone by the learned potential PET-MAD, with every mass set to 25 u, and four hydrogens on each face, which extra anions balance (two H₂O in an oxide). Restraints kept it within 21 Å, the anions apart, and each hydrogen on an anion near its face. That potential, with D3's dispersion, laid the sheet on the film and set the stack's height. Then r²SCAN+rVV10 relaxed its atoms for up to about eight steps at Γ, and r²SCAN at one other k-point lined up the sheet and the film's middle by the potentials at their atoms. The insulator's edges are medians over 6 cells of the glass alone, which PET-MAD quenched and r²SCAN relaxed. They are from PBE0 with 1/ε∞ of exact exchange, in one snapshot of PET-MAD's zero-point and 300 K vibrations. The sheet is cut from the 2H crystal, as r²SCAN+rVV10 relaxes that. Its edges are the free sheet's in HSE06, each moved as spin–orbit coupling moves r²SCAN's. The code is our DFT code, but for the crystal, the spin–orbit shifts and the glass's ε∞, which are VASP's.", "check_against_measurements": {"summary": "This method failed its check, against 20 barriers for holes by photoemission on MoS₂ and WS₂ of one or more layers. A change of insulator was 1.31 eV off (root mean square), where 0.5 was allowed and predicting no change gives 1.28. The values were 1.0 eV off, and the worst, one each of TiO₂ and ZnO, 2.5 eV. Three changes of channel on silica were 0.95 eV off, against 0.57. Six conduction edges by internal photoemission were from 0.4 eV too low to 1.4 eV too high. These figures are from before hydrogen was tethered to the anions in the melt. The channel's gap, which the barrier for electrons subtracts, is unchecked, as are the density, the permittivity and the bonds.", "properties": {}}, "caveats": ["The barriers rest on the dipoles of the film's faces, which the potential and the assumed amount of hydrogen set, and the standard errors leave that out. The potential feels no long-range field, and nothing keeps a film unpolarised. So a stack's barriers are for the film's middle, between faces whose own can differ by 2 eV. An insulator that is grown on a sheet may meet it quite differently, and its screening of the sheet's gap isn't included.", "A stack has a gap if r²SCAN gives it over 0.3 eV at its one k-point. The others are averaged in, and the mean is unsound if they are the majority.", "By our own rule, a cell is partly crystallised if its cations' strongest Bragg peak is over half a perfect crystal's. Glassy ones have 0.15 to 0.4 of it, and some lie between.", "The hybrid's gaps of these glasses can miss those of real films by about 2 eV either way. Silica's is 9.9 eV against a measured 8.9 (Afanas'ev and Stesmans, 2000).", "The quick quench leaves defects in some films, such as molecules of water, or silicon with under four anions."], "this_stack": {"electron_barrier_ev": 3.235, "hole_barrier_ev": 0.823, "r2scan_gap_at_one_k_point_ev": 0.873}, "mean_of_all_stacks": {"electron_barrier_ev": 3.014, "hole_barrier_ev": 1.044, "percent_with_a_gap": 100.0}, "partly_crystallised": false, "strongest_bragg_peak_of_the_cations": 0.231, "closest_pair_across_without_hydrogen": {"atoms": "S–O", "angstrom": 2.95}, "hydrogens_on_no_anion": 0, "oxygens_with_two_or_more_hydrogens": 0, "quench_ps": 15.0, "structure_from_learned_potential": {"lattice_angstrom": [[11.0, 0.0, 0.0], [-5.5, 9.526, 0.0], [0.0, 0.0, 26.427]], "sites_fractional": [["Mo", 0.1604, 0.6626, 0.0622], ["S", 0.8249, 0.3275, 0.0034], ["S", 0.8252, 0.3275, 0.121], ["Mo", 0.3265, 0.9949, 0.0619], ["S", 0.9918, 0.6604, 0.0034], ["S", 0.993, 0.663, 0.1204], ["Mo", 0.1582, 0.1607, 0.0606], ["S", 0.8251, 0.8284, 0.0031], ["S", 0.826, 0.8289, 0.1207], ["Mo", 0.3276, 0.4963, 0.0613], ["S", 0.9906, 0.161, 0.0027], ["S", 0.9932, 0.161, 0.1205], ["Mo", 0.493, 0.8287, 0.0624], ["S", 0.1596, 0.4948, 0.004], ["S", 0.16, 0.4948, 0.1205], ["Mo", 0.492, 0.3267, 0.0615], ["S", 0.1602, 0.9946, 0.0026], ["S", 0.1595, 0.9963, 0.1201], ["Mo", 0.6593, 0.6628, 0.0623], ["S", 0.3265, 0.3286, 0.0021], ["S", 0.3244, 0.3281, 0.1181], ["Mo", 0.8252, 0.9945, 0.0619], ["S", 0.4942, 0.6636, 0.0031], ["S", 0.4927, 0.6616, 0.121], ["Mo", 0.6588, 0.1607, 0.0622], ["S", 0.3266, 0.8284, 0.0034], ["S", 0.3265, 0.8293, 0.1211], ["Mo", 0.8252, 0.4939, 0.0623], ["S", 0.4931, 0.1606, 0.003], ["S", 0.4921, 0.1614, 0.1208], ["Mo", 0.9922, 0.829, 0.0616], ["S", 0.6587, 0.4954, 0.0045], ["S", 0.6581, 0.4949, 0.1208], ["Mo", 0.9913, 0.3271, 0.062], ["S", 0.6588, 0.9947, 0.0034], ["S", 0.6597, 0.9951, 0.121], ["O", 0.2894, 0.4568, 0.2874], ["Mg", 0.6273, 0.4464, 0.8306], ["O", 0.4234, 0.3603, 0.8112], ["O", 0.3165, 0.133, 0.4194], ["O", 0.0846, 0.1601, 0.2881], ["Mg", 0.9806, 0.5291, 0.3733], ["O", 0.7253, 0.6075, 0.7846], ["Al", 0.6819, 0.1717, 0.7779], ["Mg", 0.2128, 0.3425, 0.6328], ["Mg", 0.1536, 0.7997, 0.297], ["O", 0.3647, 0.5835, 0.3916], ["O", 0.6322, 0.6695, 0.5931], ["O", 0.6513, 0.8009, 0.4007], ["O", 0.1616, 0.7331, 0.6399], ["O", 0.6072, 0.2676, 0.8039], ["O", 0.6536, 0.4572, 0.5422], ["O", 0.8643, 0.2495, 0.7713], ["O", 0.1931, 0.9879, 0.6851], ["Mg", 0.3085, 0.4236, 0.7748], ["Al", 0.212, 0.1417, 0.7167], ["Mg", 0.7183, 0.8028, 0.5373], ["O", 0.7424, 0.2179, 0.5943], ["Mg", 0.653, 0.8397, 0.3191], ["Al", 0.5031, 0.9726, 0.3011], ["O", 0.1456, 0.1246, 0.5018], ["O", 0.346, 0.3129, 0.2218], ["O", 0.0143, 0.4197, 0.431], ["Al", 0.6146, 0.6562, 0.7501], ["Al", 0.3405, 0.6993, 0.7456], ["O", 0.6534, 0.5119, 0.4252], ["Al", 0.9195, 0.3892, 0.4897], ["O", 0.5325, 0.686, 0.4998], ["Al", 0.9687, 0.257, 0.399], ["O", 0.4147, 0.3042, 0.3356], ["Mg", 0.1103, 0.901, 0.4071], ["O", 0.0176, 0.1921, 0.6153], ["Mg", 0.3916, 0.9196, 0.8109], ["O", 0.4698, 0.0377, 0.6155], ["Al", 0.624, 0.0317, 0.5956], ["O", 0.9164, 0.9112, 0.6615], ["Mg", 0.6063, 0.3557, 0.478], ["O", 0.5909, 0.9979, 0.7992], ["Mg", 0.6284, 0.4416, 0.3545], ["Mg", 0.2882, 0.8872, 0.5915], ["O", 0.9761, 0.6457, 0.7199], ["O", 0.6489, 0.5773, 0.2954], ["O", 0.2685, 0.3215, 0.7001], ["O", 0.8789, 0.7574, 0.5094], ["Mg", 0.2227, 0.3007, 0.3361], ["O", 0.2655, 0.6479, 0.4808], ["Mg", 0.4943, 0.5065, 0.5482], ["Mg", 0.1661, 0.3087, 0.238], ["Al", 0.9903, 0.5955, 0.6597], ["O", 0.0253, 0.0984, 0.857], ["O", 0.4403, 0.7484, 0.6775], ["O", 0.9648, 0.777, 0.2839], ["Mg", 0.0199, 0.9673, 0.3059], ["Mg", 0.2309, 0.4787, 0.443], ["O", 0.0726, 0.1097, 0.7569], ["Mg", 0.0451, 0.8607, 0.6346], ["O", 0.9743, 0.3015, 0.2353], ["Mg", 0.5189, 0.5848, 0.4342], ["O", 0.1173, 0.6085, 0.3157], ["O", 0.3471, 0.9127, 0.2601], ["O", 0.0897, 0.5548, 0.8956], ["Mg", 0.3696, 0.0268, 0.469], ["O", 0.3431, 0.7542, 0.5685], ["Al", 0.3585, 0.1261, 0.3531], ["O", 0.2725, 0.7122, 0.8087], ["O", 0.1903, 0.9738, 0.3391], ["O", 0.1929, 0.5745, 0.7104], ["Mg", 0.9132, 0.9249, 0.735], ["O", 0.6126, 0.3564, 0.645], ["Mg", 0.9489, 0.4334, 0.2824], ["O", 0.1316, 0.4179, 0.8004], ["O", 0.0151, 0.3385, 0.5292], ["Mg", 0.457, 0.4406, 0.275], ["Mg", 0.0203, 0.1702, 0.538], ["O", 0.356, 0.8766, 0.735], ["O", 0.9885, 0.5564, 0.5197], ["Mg", 0.5887, 0.2703, 0.5775], ["Mg", 0.4648, 0.3668, 0.6817], ["Al", 0.9042, 0.6572, 0.7777], ["Mg", 0.8409, 0.6927, 0.4372], ["O", 0.5886, 0.5717, 0.6911], ["O", 0.1533, 0.9541, 0.5732], ["Mg", 0.1017, 0.9759, 0.8339], ["Al", 0.1259, 0.5605, 0.8301], ["O", 0.6706, 0.0115, 0.2815], ["Mg", 0.6726, 0.0749, 0.4735], ["Mg", 0.1753, 0.5653, 0.5463], ["Mg", 0.1175, 0.6974, 0.47], ["O", 0.4558, 0.8065, 0.3293], ["Mg", 0.5985, 0.9365, 0.7272], ["Mg", 0.6161, 0.7565, 0.6554], ["O", 0.8535, 0.9648, 0.335], ["Mg", 0.8809, 0.1345, 0.2921], ["O", 0.3044, 0.0394, 0.8175], ["Al", 0.8246, 0.9451, 0.4009], ["O", 0.9025, 0.9733, 0.5545], ["O", 0.4876, 0.0838, 0.3443], ["Mg", 0.0016, 0.2069, 0.8032], ["Al", 0.2476, 0.2307, 0.4498], ["Mg", 0.9496, 0.6201, 0.8891], ["O", 0.3608, 0.4013, 0.4727], ["O", 0.1399, 0.2677, 0.4067], ["Mg", 0.7254, 0.2779, 0.666], ["O", 0.9703, 0.5722, 0.8164], ["Al", 0.0424, 0.925, 0.5159], ["O", 0.1699, 0.893, 0.4786], ["O", 0.0338, 0.8245, 0.8873], ["O", 0.0088, 0.6895, 0.4115], ["O", 0.8375, 0.1005, 0.4291], ["O", 0.1832, 0.4949, 0.612], ["O", 0.0061, 0.8413, 0.7779], ["Al", 0.822, 0.6066, 0.2843], ["Al", 0.4253, 0.207, 0.7945], ["O", 0.9268, 0.414, 0.6659], ["O", 0.7097, 0.9666, 0.6345], ["O", 0.6175, 0.9502, 0.5361], ["O", 0.7459, 0.5134, 0.8905], ["O", 0.8569, 0.513, 0.2353], ["O", 0.7412, 0.2815, 0.4773], ["Mg", 0.9562, 0.33, 0.6038], ["Mg", 0.2968, 0.6101, 0.3244], ["Mg", 0.8504, 0.5993, 0.548], ["O", 0.4558, 0.1789, 0.5177], ["Mg", 0.01, 0.423, 0.7377], ["O", 0.9441, 0.9048, 0.4265], ["Al", 0.8859, 0.0121, 0.6202], ["Mg", 0.6938, 0.5591, 0.6328], ["O", 0.4457, 0.6246, 0.7682], ["Al", 0.4462, 0.7878, 0.5113], ["O", 0.9416, 0.2993, 0.3388], ["O", 0.8174, 0.4848, 0.3309], ["O", 0.7055, 0.8355, 0.7324], ["O", 0.3571, 0.3368, 0.5923], ["O", 0.6248, 0.1266, 0.7119], ["O", 0.8957, 0.6446, 0.6191], ["Mg", 0.4226, 0.049, 0.6904], ["O", 0.4689, 0.9175, 0.4578], ["Mg", 0.4645, 0.7908, 0.4027], ["Mg", 0.1576, 0.8352, 0.7342], ["O", 0.3967, 0.1945, 0.7278], ["Mg", 0.2929, 0.1609, 0.5564], ["Al", 0.2717, 0.6526, 0.6487], ["H", 0.3558, 0.8964, 0.2248], ["H", 0.9278, 0.2903, 0.2033], ["H", 0.3577, 0.2428, 0.2052], ["H", 0.8895, 0.5531, 0.2023], ["H", 0.9967, 0.0957, 0.8914], ["H", 0.6997, 0.5006, 0.9225], ["H", 0.1431, 0.5478, 0.923], ["H", 0.0167, 0.8598, 0.9181]]}, "structure_after_r2scan": {"lattice_angstrom": [[11.0, 0.0, 0.0], [-5.5, 9.526, 0.0], [0.0, 0.0, 26.427]], "sites_fractional": [["Mo", 0.021, 0.6337, 0.0637], ["S", 0.6873, 0.2997, 0.0039], ["S", 0.6865, 0.2998, 0.1226], ["Mo", 0.1871, 0.9663, 0.0633], ["S", 0.8552, 0.6348, 0.005], ["S", 0.853, 0.6335, 0.1224], ["Mo", 0.0202, 0.1335, 0.0633], ["S", 0.6874, 0.8002, 0.0041], ["S", 0.6864, 0.7995, 0.1226], ["Mo", 0.1869, 0.4665, 0.0633], ["S", 0.8533, 0.133, 0.0042], ["S", 0.853, 0.1324, 0.1225], ["Mo", 0.3538, 0.7999, 0.0636], ["S", 0.0192, 0.466, 0.0047], ["S", 0.0206, 0.4665, 0.1223], ["Mo", 0.3543, 0.3003, 0.0631], ["S", 0.0203, 0.967, 0.0044], ["S", 0.0206, 0.967, 0.1227], ["Mo", 0.521, 0.6332, 0.063], ["S", 0.187, 0.3001, 0.0041], ["S", 0.1874, 0.3, 0.1222], ["Mo", 0.6867, 0.966, 0.0634], ["S", 0.3535, 0.6333, 0.0042], ["S", 0.3542, 0.6328, 0.1225], ["Mo", 0.5208, 0.1332, 0.0631], ["S", 0.1876, 0.7997, 0.0045], ["S", 0.1874, 0.8003, 0.1229], ["Mo", 0.6872, 0.4663, 0.0631], ["S", 0.3537, 0.1328, 0.004], ["S", 0.3543, 0.1332, 0.1218], ["Mo", 0.8536, 0.8007, 0.0636], ["S", 0.5209, 0.4665, 0.0037], ["S", 0.5212, 0.467, 0.1219], ["Mo", 0.8529, 0.2994, 0.0635], ["S", 0.5202, 0.9661, 0.0042], ["S", 0.5205, 0.9667, 0.1226], ["O", 0.3164, 0.4579, 0.2856], ["Mg", 0.6629, 0.4542, 0.8301], ["O", 0.4562, 0.3645, 0.814], ["O", 0.3431, 0.1338, 0.4189], ["O", 0.1133, 0.1587, 0.2861], ["Mg", 0.013, 0.5365, 0.3734], ["O", 0.7546, 0.6143, 0.7835], ["Al", 0.7199, 0.1803, 0.7786], ["Mg", 0.2424, 0.3494, 0.6327], ["Mg", 0.1817, 0.8022, 0.2975], ["O", 0.3918, 0.5854, 0.3902], ["O", 0.6762, 0.6783, 0.594], ["O", 0.6738, 0.8052, 0.3978], ["O", 0.2007, 0.7465, 0.6379], ["O", 0.643, 0.2745, 0.8052], ["O", 0.6894, 0.4648, 0.5396], ["O", 0.9018, 0.2518, 0.7722], ["O", 0.2308, 0.9971, 0.6899], ["Mg", 0.3453, 0.4305, 0.7761], ["Al", 0.2478, 0.1518, 0.7188], ["Mg", 0.755, 0.8093, 0.5373], ["O", 0.7768, 0.226, 0.5941], ["Mg", 0.675, 0.8443, 0.3184], ["Al", 0.5293, 0.9782, 0.2994], ["O", 0.1773, 0.13, 0.5026], ["O", 0.3739, 0.3197, 0.2154], ["O", 0.0433, 0.4217, 0.4294], ["Al", 0.6439, 0.6644, 0.7496], ["Al", 0.37, 0.7047, 0.7408], ["O", 0.6855, 0.5179, 0.4235], ["Al", 0.9498, 0.3933, 0.4883], ["O", 0.5677, 0.6914, 0.5004], ["Al", 0.9972, 0.2584, 0.3982], ["O", 0.4392, 0.3043, 0.3338], ["Mg", 0.1432, 0.9097, 0.4087], ["O", 0.0485, 0.1994, 0.6151], ["Mg", 0.431, 0.9264, 0.8097], ["O", 0.5057, 0.0434, 0.616], ["Al", 0.6602, 0.0396, 0.5955], ["O", 0.9574, 0.9226, 0.6637], ["Mg", 0.6393, 0.3625, 0.4766], ["O", 0.63, 0.0075, 0.8009], ["Mg", 0.6574, 0.4433, 0.3533], ["Mg", 0.3252, 0.897, 0.5901], ["O", 0.0162, 0.6767, 0.7176], ["O", 0.676, 0.5712, 0.292], ["O", 0.2945, 0.3283, 0.701], ["O", 0.9167, 0.7664, 0.5089], ["Mg", 0.2472, 0.3015, 0.3354], ["O", 0.2998, 0.6538, 0.4802], ["Mg", 0.5366, 0.5164, 0.5504], ["Mg", 0.1937, 0.3096, 0.2373], ["Al", 0.0373, 0.6049, 0.6625], ["O", 0.0629, 0.1114, 0.8621], ["O", 0.4703, 0.7467, 0.6755], ["O", 0.993, 0.7774, 0.2817], ["Mg", 0.0449, 0.9657, 0.3069], ["Mg", 0.2603, 0.4812, 0.4424], ["O", 0.1119, 0.1176, 0.7619], ["Mg", 0.0852, 0.8643, 0.6399], ["O", 0.0049, 0.3042, 0.2336], ["Mg", 0.5486, 0.5891, 0.4339], ["O", 0.1462, 0.6106, 0.3143], ["O", 0.3726, 0.9205, 0.2587], ["O", 0.1249, 0.571, 0.8929], ["Mg", 0.4017, 0.0335, 0.4701], ["O", 0.3764, 0.7553, 0.5696], ["Al", 0.3858, 0.1282, 0.3527], ["O", 0.2933, 0.7214, 0.8036], ["O", 0.2187, 0.9753, 0.3389], ["O", 0.2171, 0.5849, 0.7063], ["Mg", 0.9463, 0.9335, 0.737], ["O", 0.6475, 0.3666, 0.6438], ["Mg", 0.9799, 0.4339, 0.2832], ["O", 0.1668, 0.4265, 0.7996], ["O", 0.047, 0.3434, 0.5274], ["Mg", 0.4821, 0.4377, 0.2732], ["Mg", 0.0484, 0.1739, 0.5376], ["O", 0.4022, 0.8881, 0.7336], ["O", 0.0196, 0.5606, 0.5178], ["Mg", 0.6275, 0.2816, 0.5762], ["Mg", 0.4928, 0.3757, 0.6761], ["Al", 0.9341, 0.667, 0.7752], ["Mg", 0.8753, 0.6976, 0.4369], ["O", 0.6193, 0.5791, 0.6911], ["O", 0.1901, 0.9664, 0.5768], ["Mg", 0.1378, 0.9914, 0.8344], ["Al", 0.1513, 0.5677, 0.8257], ["O", 0.6945, 0.0139, 0.2779], ["Mg", 0.7032, 0.0785, 0.4728], ["Mg", 0.2046, 0.5662, 0.5442], ["Mg", 0.1519, 0.7055, 0.4703], ["O", 0.4784, 0.8117, 0.3281], ["Mg", 0.6301, 0.9452, 0.7276], ["Mg", 0.6495, 0.7635, 0.6548], ["O", 0.8758, 0.9659, 0.332], ["Mg", 0.9067, 0.1337, 0.2906], ["O", 0.3369, 0.0425, 0.813], ["Al", 0.8485, 0.9453, 0.3982], ["O", 0.9387, 0.9777, 0.5559], ["O", 0.5181, 0.0914, 0.3425], ["Mg", 0.0383, 0.2148, 0.8066], ["Al", 0.2766, 0.2339, 0.4496], ["Mg", 0.9845, 0.6391, 0.8849], ["O", 0.3898, 0.4052, 0.471], ["O", 0.1671, 0.2674, 0.406], ["Mg", 0.7576, 0.2873, 0.666], ["O", 0.9938, 0.5771, 0.8148], ["Al", 0.0781, 0.932, 0.5209], ["O", 0.2024, 0.8997, 0.4813], ["O", 0.0778, 0.8432, 0.8914], ["O", 0.0463, 0.6975, 0.4112], ["O", 0.8652, 0.1013, 0.4273], ["O", 0.21, 0.4992, 0.6106], ["O", 0.0332, 0.849, 0.7831], ["Al", 0.8514, 0.6063, 0.2833], ["Al", 0.4622, 0.2155, 0.7936], ["O", 0.9594, 0.4194, 0.6679], ["O", 0.7449, 0.9734, 0.6346], ["O", 0.6503, 0.9559, 0.5362], ["O", 0.7792, 0.5302, 0.8917], ["O", 0.889, 0.5125, 0.2343], ["O", 0.7716, 0.2848, 0.4758], ["Mg", 0.9876, 0.3386, 0.6035], ["Mg", 0.3247, 0.6117, 0.3233], ["Mg", 0.8858, 0.6071, 0.5488], ["O", 0.4878, 0.187, 0.518], ["Mg", 0.0518, 0.41, 0.7328], ["O", 0.9683, 0.9019, 0.4197], ["Al", 0.9216, 0.0178, 0.6214], ["Mg", 0.7388, 0.5722, 0.6371], ["O", 0.4739, 0.6321, 0.7677], ["Al", 0.4802, 0.7922, 0.5118], ["O", 0.973, 0.2981, 0.3371], ["O", 0.8484, 0.4868, 0.3303], ["O", 0.7374, 0.8437, 0.7327], ["O", 0.3954, 0.3473, 0.596], ["O", 0.6607, 0.1382, 0.7132], ["O", 0.9361, 0.6461, 0.6199], ["Mg", 0.4572, 0.0598, 0.6902], ["O", 0.4985, 0.9219, 0.4582], ["Mg", 0.4874, 0.7931, 0.4024], ["Mg", 0.2007, 0.8538, 0.7425], ["O", 0.4355, 0.2123, 0.7272], ["Mg", 0.328, 0.1726, 0.5575], ["Al", 0.3094, 0.6655, 0.6423], ["H", 0.3816, 0.8965, 0.2244], ["H", 0.9545, 0.2939, 0.2027], ["H", 0.3764, 0.2357, 0.2075], ["H", 0.9319, 0.5618, 0.2035], ["H", 0.0272, 0.1001, 0.8958], ["H", 0.7366, 0.5531, 0.9189], ["H", 0.1972, 0.5885, 0.9168], ["H", 0.0646, 0.8826, 0.9219]]}, "definitions": "The barrier for holes is the channel's valence edge less the insulator's, and that for electrons is the insulator's conduction edge less the channel's. By our own rule, the glass's valence edge passes over one filled level for every 20 anions, which in oxides usually puts it 0.2 to 0.7 eV under the highest, and with nitrogen can put it further. Its conduction edge passes over up to as many empty levels that are spread over fewer than ten atoms.", "run_times": ["r²SCAN and HSE06 on the channel in our DFT code, 2 runs (3 to 12 atoms): 8 to 30 s each on 16 vCPUs (AMD EPYC, Intel Xeon).", "melt, quench and vibrations of the glass with PET-MAD, 6 runs (129 atoms): 3,215 to 3,412 s each on 4 vCPUs (AMD EPYC).", "r²SCAN relaxation of the glass in our DFT code, 6 runs (129 atoms): 93 to 545 s each on 16 vCPUs (AMD EPYC, Intel Xeon).", "levels of the glass in our DFT code, once with HSE06 and twice with dielectric-dependent PBE0, 6 runs (129 atoms): 276 to 616 s each on 16 vCPUs (AMD EPYC, Intel Xeon).", "melt and quench of the film with PET-MAD, 16 runs (154 atoms): 995 to 3,412 s each on 4 vCPUs (AMD EPYC, Intel Xeon).", "relaxation of the sheet on the film with PET-MAD and D3, 16 runs (190 atoms): 307 to 845 s each on 4 vCPUs (AMD EPYC, Intel Xeon).", "r²SCAN+rVV10 relaxation of the stack in our DFT code, 16 runs (190 atoms): 71 to 178 s each on 16 vCPUs (AMD EPYC, Intel Xeon)."]}